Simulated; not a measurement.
{"formula": "ZnMnTeSe", "space_group": "R3m", "property": "lattice thermal conductivity", "of": {"temperature_K": 300}, "method": {"name": "the phonons' Boltzmann equation with three-phonon, four-phonon and isotope scattering but none by spins, and wave-like tunnelling between branches, on forces from r²SCAN+rVV10", "program": "The DFT code, phono3py 4.13 and FourPhonon 1.3, with our own scripts for the force constants", "known_error": "In our test of r²SCAN near 300 K on 44 crystals that are bonded in three dimensions, it lay typically 13% above single crystals' measured values and 50% above polycrystals', and one in ten was off by a factor of 2. None of those was a metal or a magnet, or held hydrogen."}, "notes": ["Te and Se are ordered here on sites with like surroundings, over which a real sample may mix them at random. The conductivity is the ordered model's. Scattering by disorder is left out, so the disordered alloy's may be several times lower, above all where it mixes unlike masses.", "The conductivity is a mean over directions, for the perfect lattice as it is at 0 K, whether or not that survives to this temperature.", "The force constants were fitted to the forces in 108 randomly displaced supercells, with Born charges found by perturbation theory with PBEsol+U, on the crystal as relaxed in that, with a U of 3.9 eV on Mn.", "The strongest bonds set the cubic forces' share, which says little of a loosely held atom.", "The carriers' medians are weighted by the heat that each mode carries, and that of the free path needn't be the product of the other two. These medians follow whichever modes still carry the heat, so more scattering can raise them.", "Branches are counted from the lowest at each wavevector.", "The phonons' mesh has 3,249 wavevectors, and a listed mode's share of the heat is that of all its equivalent wavevectors together. The modes nearest Γ also stand for the longer waves that the mesh misses, so their shares, and those of the lowest frequencies, depend on the mesh. The four-phonon rates are sampled at random, so the lifetime and share of a mode that is scattered mostly that way can be far off.", "Tunnelling between branches is in the conductivity, and is left out of the shares of the heat and of the medians.", "The grains' walls are taken to scatter every phonon. The values by axis within one grain include tunnelling.", "The heat capacity and the diffusivity too are the vibrations' alone.", "Wavevectors q are in the reciprocal axes of the conventional cell.", "The values leave out spin–orbit coupling.", "The remaining notes are on the crystal's structure and ground state.", "Without a U, the gap in r²SCAN+rVV10 of a compound with moments on an open d shell can be several times too narrow.", "With spin–orbit coupling a gap in r²SCAN+rVV10 is usually too narrow, so it needn't be nearer the real one than the gap without.", "r²SCAN+rVV10 can choose the wrong magnetic order, or give one to a crystal that really has none."], "caution": "The crystal's structure or ground state is in some doubt; see the notes after the results.", "structure": {"cell": {"a": 4.222, "c": 20.557}, "sites": [["Zn", "3a", 0, 0, 0], ["Mn", "3a", 0, 0, 0.4881], ["Te", "3a", 0, 0, 0.6211], ["Se", "3a", 0, 0, 0.1193]], "relaxed_in": "r²SCAN+rVV10", "starting_structure": "a calculated one from the Alexandria database"}, "values": {"conductivity_W_per_m_K": 11, "conductivity_by_axis_W_per_m_K": {"a": 12, "b": 12, "c": 9.1}, "isotopically_pure_conductivity_W_per_m_K": 11, "conductivity_in_100_nm_grains_W_per_m_K": 5.0, "conductivity_by_axis_within_one_100_nm_grain_W_per_m_K": {"a": 5.6, "b": 5.6, "c": 3.9}, "frequency_below_which_heat_is_carried_in_100_nm_grains_cm-1": {"50%": 50, "90%": 103}, "percent_of_heat_by_the_lowest_three_branches_in_100_nm_grains": 65, "lattice_thermal_diffusivity_mm2_per_s": 7.2, "isochoric_heat_capacity_MJ_per_m3_K": 1.5, "heat_carriers": {"median_free_path_nm": 140, "median_speed_km_per_s": 2.0, "median_lifetime_ps": 78, "percent_of_heat_capacity_that_carries_half_the_heat": 1.3}, "frequency_below_which_heat_is_carried_cm-1": {"50%": 35, "90%": 76}, "percent_of_heat_by_frequency_cm-1": {"0 to 20": 21, "20 to 40": 38, "40 to 60": 21, "60 to 80": 10, "80 to 100": 4, "100 to 120": 2, "over 120": 3}, "percent_of_heat_by_branch": {"1": 26, "2": 33, "3": 20, "4": 7, "5": 11, "6": 1, "7 to 12": 1}, "modes_that_carry_the_most_heat": [{"branch": 3, "at": "q = (1/19, 0, 0)", "equivalent_wavevectors": 6, "frequency_cm-1": 19, "speed_km_per_s": 4.1, "lifetime_ps": 180, "percent_of_heat": 3.4}, {"branch": 2, "at": "q = (1/19, 0, 0)", "equivalent_wavevectors": 6, "frequency_cm-1": 10, "speed_km_per_s": 2.0, "lifetime_ps": 700, "percent_of_heat": 3.2}, {"branch": 3, "at": "q = (0, 1/19, 1/3)", "equivalent_wavevectors": 6, "frequency_cm-1": 28, "speed_km_per_s": 3.8, "lifetime_ps": 140, "percent_of_heat": 2.2}, {"branch": 3, "at": "q = (1/19, 1/19, 1/3)", "equivalent_wavevectors": 12, "frequency_cm-1": 38, "speed_km_per_s": 3.7, "lifetime_ps": 91, "percent_of_heat": 2.1}, {"branch": 3, "at": "q = (1/19, 0, 1/3)", "equivalent_wavevectors": 6, "frequency_cm-1": 27, "speed_km_per_s": 3.6, "lifetime_ps": 140, "percent_of_heat": 2.0}, {"branch": 2, "at": "q = (1/19, 0, 1/3)", "equivalent_wavevectors": 6, "frequency_cm-1": 15, "speed_km_per_s": 2.0, "lifetime_ps": 420, "percent_of_heat": 1.9}, {"branch": 3, "at": "q = (1/19, 1/19, 0)", "equivalent_wavevectors": 6, "frequency_cm-1": 32, "speed_km_per_s": 3.8, "lifetime_ps": 150, "percent_of_heat": 1.9}, {"branch": 1, "at": "q = (1/19, 0, 0)", "equivalent_wavevectors": 6, "frequency_cm-1": 9, "speed_km_per_s": 1.9, "lifetime_ps": 420, "percent_of_heat": 1.8}], "heat_capacity_weighted_anharmonic_linewidth_percent_of_frequency": 1.2, "cubic_forces_at_classical_thermal_displacements_percent_of_harmonic": 23, "four_phonon_percent_of_heat_carrying_phonons_scattering": 20, "tunnelling_percent_of_conductivity": 1}, "ground_state": {"method": "r²SCAN+rVV10", "program": "dft", "energy_above_hull_meV_per_atom": 37, "magnetic_order": "antiferromagnetic"}, "notes_on_the_results": {"notes": ["The forces are those of the antiferromagnetic state that was calculated, at 0 K. Its spins then have less symmetry than the crystal, so the fit averages the force constants over their domains, and misses the harmonic forces by 1.8%. Heat that the spins carry is left out, and so is their scattering of phonons. That scattering would lower the lattice's part, above all where the spins are disordered. In our test at 300 K, MnF₂, MnO and MnTe, and NiO and Fe₂O₃ with a U, came out at 0.7 to 1.4 times their measured conductivities, but Cr₂O₃ at 3.4 times.", "The conductivity would be 28% higher without four-phonon scattering, and unchanged in the relaxation-time approximation.", "Our own correction for the longest sound waves, which phono3py's mesh samples poorly, gives 9% of the conductivity.", "By the fitted force constants, the lowest optical mode at Γ is 45 cm⁻¹, moving the atoms mostly perpendicular to c, with 33% of its kinetic energy on Se, 26% on Mn, 26% on Te and 15% on Zn; and the lowest mode of the waves that double the cell, at q = (0, 0, 3/2), is 30 cm⁻¹, moving the atoms mostly perpendicular to c, with 54% of its kinetic energy on Te and 31% on Zn. Under 40 cm⁻¹ the fit can be off by tens of cm⁻¹, and can hide a weak instability. A mode can be low because its atoms are heavy, so these shares needn't show which atom is held most loosely.", "A separate calculation of its harmonic spectrum, by frozen waves, found no imaginary mode at its own wavevectors.", "The remaining notes are on the crystal's structure and ground state.", "A non-collinear magnetic order, of which none was calculated, is likely to be lower.", "In its magnetic order, a distortion strains the crystal by up to 0.3%, which is averaged out in the structure that is given."]}, "run_times": {"this_property": ["Drawing of randomly displaced supercells: 1 s on 4 vCPUs (AMD EPYC).", "r²SCAN+rVV10 single point, 112 runs (spin-polarised): from 8 s (24 atoms, 2×2×2 k-mesh) to 44 s (24 atoms, 36 k-points) on 16 vCPUs (AMD EPYC), summing to 39 min.", "PBEsol+U single point, 2 runs (8 atoms, spin-polarised): 13 s (48 k-points) and 30 s (200 k-points) on 4 vCPUs (AMD EPYC).", "PBEsol+U relaxation (8 atoms, 48 k-points, spin-polarised, 5 steps): 20 s on 4 vCPUs (AMD EPYC).", "PBEsol+U single point with band energies (8 atoms, 200 k-points, bands at 108 k-points, spin-polarised): 19 s on 16 vCPUs (AMD EPYC).", "PBEsol+U single point with band energies (8 atoms, 200 k-points, bands at 11 k-points, spin-polarised): 28 s on 4 vCPUs (AMD EPYC).", "PBEsol+U DFPT permittivity and Born charges with their ground state (8 atoms, 80 k-points, 360-point k-mesh for the density and further k-points of its own for the field's response, spin-polarised): 92 s on 16 vCPUs (AMD EPYC).", "phono3py and FourPhonon, phonon Boltzmann transport with three-phonon scattering and randomly sampled four-phonon processes, after a fit of force constants to given forces (4 atoms, 3,249 three-phonon q-points): 2.1 min on 16 vCPUs (AMD EPYC).", "Together these used 12 vCPU-hours."]}}